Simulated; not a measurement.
{"formula": "Ti7WN8", "space_group": "Fm-3m", "property": "surface energy and work function", "of": {"face": "(1 1 0)", "terminations": ["Ti3WN4, with Ti4N4 at 1.50 Å beneath it as cut", "Ti4N4, with Ti3WN4 at 1.50 Å beneath it as cut"]}, "method": {"name": "r²SCAN on a slab", "program": "dft", "known_error": "In our r²SCAN tests, work functions were 0.2 eV too low on average and up to 0.7 (37 faces of 16 crystals), and five elements' mean surface energies within 21% of measurement; compounds' are untested."}, "notes": ["The surface stress is rough: in our test on one face of a metal, it went from 0.8 to 1.9 N/m with the mesh and the thickness.", "The slab's two sides differ, so its energy and stress are their means, and any pair of numbers is in the order of the terminations.", "The slab is bare and stoichiometric. A learned potential (PET-OMat) chose its cut and starting positions, from which r²SCAN relaxed it, with its middle held. A reconstruction may have been missed, and no other thickness was tried.", "The values leave out spin–orbit coupling."], "values": {"mean_surface_energy_J_per_m2": 2.79, "work_function_eV": [3.41, 3.12], "mean_tensile_surface_stress_averaged_over_directions_N_per_m": 1.2, "outer_atoms_move_out_from_slab_middle_A": [{"Ti": {"least": -0.21, "greatest": -0.11}, "W": -0.26, "N": -0.04}, {"N": -0.01, "Ti": -0.18}]}, "structure": {"cell": {"a": 8.484}, "sites": [["Ti", "4a", 0, 0, 0], ["Ti", "24d", 0, 0.25, 0.25], ["W", "4b", 0.5, 0.5, 0.5], ["N", "8c", 0.25, 0.25, 0.25], ["N", "24e", 0.247, 0, 0]], "relaxed_in": "r²SCAN", "starting_structure": "an ordered model of a disordered alloy, made by putting other elements into a structure from the Materials Project or the Crystallography Open Database and relaxing it with the learned potential PET-OMat", "slab": {"atoms": 64, "thickness_A": 12.0, "surface_cell": {"a": 6.0, "b": 8.48, "gamma": 90.0}}}, "ground_state": {"method": "r²SCAN", "program": "dft", "energy_above_hull_meV_per_atom": 53, "magnetic_order": "none"}, "notes_on_the_results": {"notes": ["The cut breaks 35.4 Ti–Ti (3.00 Å), 27.5 Ti–N (2.10 to 2.12 Å), 11.8 Ti–W (3.00 Å) and 3.9 W–N (2.15 Å) bonds per nm², for the two new faces together."]}, "run_times": {"this_property": ["The learned potential PET-OMat, first guess at the structure, which DFT may not use (16 atoms): 10 s on 4 vCPUs (AMD EPYC).", "The learned potential PET-OMat, screening and relaxations of candidate slabs, 4 runs: from 40 s (at most 112 atoms, 1 face) to 92 s (at most 112 atoms, 7 faces) on 16 vCPUs, summing to 4.0 min.", "r²SCAN relaxation in a fixed cell, 3 runs (cell with vacuum): from 28 s to 89 s (both of those: 48 atoms, 49 k-points, 6 steps) on 16 vCPUs (AMD EPYC), summing to 3.2 min.", "r²SCAN single point, 4 runs: from 29 s to 2.0 min (both of those: 48 atoms, 100 k-points, cell with vacuum) on 16 vCPUs (AMD EPYC), summing to 4.1 min.", "r²SCAN single point, 2 runs (16 atoms): 82 s (1,400 k-points) and 2.6 min (1,540 k-points) on 4 vCPUs (AMD EPYC).", "Together these used 3.3 vCPU-hours.", "These runs were for 3 cuts of its faces together."]}}